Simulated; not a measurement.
{"formula": "Ba2BiGaO6", "space_group": "Fm-3m", "property": "phonon-limited electrical resistivity", "method": {"name": "An attempt at harmonic phonons and their coupling to the electrons by linear response in r²SCAN, without spin–orbit coupling, and then at the Boltzmann equation, whose result our own script scales to the converged plasma energy", "program": "dft", "known_error": "In our tests it gave 0.35 to 1.6 times the measured resistivities of 37 compounds, and typically 0.85 times. Those runs had passed the checks that this one failed."}, "notes": ["The DFT code relaxed the crystal again in r²SCAN, where its volume is the same. Linear response gave its harmonic phonons and their coupling to the electrons, on a mesh that stands for a supercell 12 Å wide. The electrons' smearing of 0.4 eV, with which the phonons were calculated, can hide a weak charge-density wave. For the sums over the Fermi surface, the phonons and their coupling were interpolated onto a much denser mesh.", "Spin–orbit coupling is left out, which may matter with Bi."], "caution": "Some of these results are doubtful; see the notes after them.", "values": {"resistivity_300K_microohm_cm": null}, "structure": {"cell": {"a": 8.225}, "sites": [["Ba", "8c", 0.25, 0.25, 0.25], ["Bi", "4a", 0, 0, 0], ["Ga", "4b", 0.5, 0.5, 0.5], ["O", "24e", 0.2562, 0, 0]], "relaxed_in": "r²SCAN", "starting_structure": "a calculated one from the Alexandria database"}, "ground_state": {"method": "r²SCAN", "program": "dft", "energy_above_hull_meV_per_atom": 5, "magnetic_order": "none"}, "notes_on_the_results": {"notes": ["No value is given. It is a semimetal or a poor metal, with a plasma energy of 0.7 eV in r²SCAN, whose few carriers depend too much on the functional and the mesh.", "The run's numbers follow all the same. They may be far off.", "By the Boltzmann equation, phonons give a perfect crystal 54.0 μΩ cm at 300 K.", "Carriers, in r²SCAN: a plasma energy of 0.67 eV, 0.07 states per eV per atom at the Fermi level, and a root mean square speed of 0.18 × 10⁶ m/s.", "Scattering: λ = 0.13, and λ_tr = 1.37 with each collision counted by how much it turns the current. Half of λ_tr comes from phonons under 10.0 meV. The lifetime, by Drude's formula, is 203 fs.", "In μΩ cm, the resistivity is 1207 λ_tr over the square of the plasma energy in eV, times 0.98 for how fully 300 K excites the phonons, and times 0.01 for the rest: the current favours the states that scatter least, and the bands change within kT of the Fermi level. With only the temperature and the phonons' excitation changed, as in Ziman's formula, it rises by 0.345% per K at 300 K, and falls to 11.4 μΩ cm at 77 K, where that formula errs high. Half of the resistivity at 77 K comes from phonons under 10.0 meV.", "The mean free path, weighted by the current, is 126 nm. A square wire 8 nm wide along an edge of the cubic cell would have 650 μΩ cm, if its walls scatter every electron diffusely. Wires in other directions may differ: in our two tests on cubic metals, they gave up to 7% more in NiAl, and about twice as much in ReO₃.", "By Drude's formula, the resistivity is scaled from the plasma energy on the Fermi surface's mesh to the converged one. The mean free path isn't scaled, and its change with the mesh isn't given. With an eighth of the points on the mesh for the Fermi surface, the resistivity comes out 6% higher, and the wire's differs by 16%. That is usually mostly the coarser mesh's own error, and no error bar. The density of states on the mesh for the Fermi surface is 21% above the converged one, so λ is probably about as much too high. The figure that is given for the states at the Fermi level is the converged one, and not the mesh's. The phonons' own mesh wasn't refined. The usual correction of the interpolated phonons, from a finer mesh of k-points, couldn't be had, so they are interpolated plainly, which can put λ a fifth or more off.", "The remaining notes are on the crystal's structure and ground state.", "The ground state's bands, in r²SCAN, touch or overlap only slightly, and that functional can close a real gap."]}, "run_times": {"this_property": ["r²SCAN single point, 2 runs (10 atoms): 8 s (4×4×4 k-mesh) and 12 s (9×9×9 k-mesh) on 4 vCPUs (Intel Xeon).", "r²SCAN relaxation (10 atoms, 7×7×7 k-mesh, 2 steps): 12 s on 4 vCPUs (Intel Xeon).", "r²SCAN DFPT electron–phonon coupling with its ground state, Boltzmann resistivity and Eliashberg equations (10 atoms, 6×6×6 k-mesh, 2×2×2 q-mesh, 18×18×18 fine k- and q-mesh): 26 min on 16 vCPUs (Intel Xeon).", "Together these used 7.0 vCPU-hours."]}}